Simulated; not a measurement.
{"formula": "Ca2NiPdSn4", "space_group": "Amm2", "property": "electric field gradients and quadrupole couplings", "method": {"name": "r²SCAN", "program": "our DFT code", "known_error": "In our tests on 74 crystals, 83 quadrupole couplings of various elements lay typically 10% from the measured ones, and within 25% four times in five, though small ones can be far off."}, "notes": ["The gradients are for atoms at rest. Vzz is the tensor's principal value of largest size. A coupling is the size of eQVzz/h, for the isotope's tabulated quadrupole moment Q (Stone, IAEA, INDC(NDS)-0833, 2021). A site's number counts its element's sites in the structure's order.", "Spin–orbit coupling is left out, which can move the gradients at and beside Sn. In our tests it moved some heavy elements' by next to nothing, and Bi's in Bi₂Se₃ by over half.", "The gradient at Pd is what is left of large parts that cancel. In our repeats of gradients over 0.3 × 10²¹ V/m² that passed our other checks, our DFT code's and VASP's sizes differed by over a quarter at 3 of 36 sites of Pd and 12 of 55 of Pt.", "The gradient at Ni is less sure than the known error says. In our repeats of gradients over 0.3 × 10²¹ V/m² that passed our other checks, our DFT code's and VASP's sizes differed by over a quarter at 17 of 48 sites of Ni and 12 of 44 of Ir, against 4% of all others."], "caution": "Some of these results are doubtful; see the notes after them.", "structure": {"cell": {"a": 7.406, "b": 4.318, "c": 11.248}, "sites": [["Ca", "2a", 0, 0, 0], ["Ca", "2b", 0.5, 0, 0.1271], ["Ni", "2a", 0, 0, 0.2693], ["Pd", "2b", 0.5, 0, 0.8551], ["Sn", "4c", 0.1976, 0, 0.7075], ["Sn", "4c", 0.2882, 0, 0.4143]], "relaxed_in": "r²SCAN", "starting_structure": "a calculated one from the Open Quantum Materials Database"}, "values": {"sites": {"Ca1": {"Vzz_1e21_V_per_m2": -1.21, "asymmetry": 0.93, "Vzz_axis": "along c (towards a neighbouring Ni)", "isotope": "43Ca", "quadrupole_coupling_size_MHz": 1.19, "highest_NQR_line_MHz": 0.231}, "Ca2": {"Vzz_1e21_V_per_m2": -1.55, "asymmetry": 0.74, "Vzz_axis": "along c (towards a neighbouring Pd)", "isotope": "43Ca", "quadrupole_coupling_size_MHz": 1.53, "highest_NQR_line_MHz": 0.308}, "Ni": {"Vzz_1e21_V_per_m2": 1.66, "asymmetry": 0.14, "isotope": "61Ni", "quadrupole_coupling_size_MHz": 6.5, "highest_NQR_line_MHz": 3.26}, "Pd": {"Vzz_1e21_V_per_m2": -2.52, "asymmetry": 0.72, "isotope": "105Pd", "quadrupole_coupling_size_MHz": 40.2, "highest_NQR_line_MHz": 11.1}, "Sn1": {"Vzz_1e21_V_per_m2": 13.3, "asymmetry": 0.52}, "Sn2": {"Vzz_1e21_V_per_m2": 12.9, "asymmetry": 0.34}}}, "ground_state": {"method": "r²SCAN", "program": "our DFT code", "energy_above_hull_meV_per_atom": 10, "magnetic_order": "none"}, "notes_on_the_results": {"notes": ["At Ni, Pd, Sn1 and Sn2, a coarser mesh of k-points may change the gradient by up to a quarter, or by 0.04 × 10²¹ V/m² where it is small.", "Where the asymmetry is near 1, Vzz's sign and axis say little."]}, "run_times": {"this_property": ["Our DFT code, r²SCAN single point with electric field gradients, 2 runs (8 atoms): 27 s (1,120 k-points) and 47 s (2,240 k-points) on 16 vCPUs (AMD EPYC)."]}}